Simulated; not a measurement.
{"formula": "LaNi5Sn2", "space_group": "Immm", "property": "optical response and colour of a metal", "method": {"name": "r²SCAN", "program": "dft", "known_error": "In our tests on 21 metals, its reflectance near 633 nm missed the measured one by 4 percentage points in the median, but by 19 to 28 in copper, TiN and AuAl₂, and in an earlier test by 38 in VN."}, "notes": ["The spectrum is that of independent particles, without local fields or spin–orbit coupling. The free electrons' damping isn't calculated, but taken as 0.1 eV. The transitions between bands are smeared by 0.1 eV, and their lifetimes, which would smooth peaks and dips, are left out.", "A reflectance is a flat surface's at normal incidence, and the colour is that of its mirror reflection in daylight. They and ε are means over polarisations. The film is free-standing and has that mean ε, and the sunlight is AM1.5G. The sphere is far smaller than the wavelength, and a value for a range is a mean over photon energy.", "r²SCAN misplaces the f levels of La, so the transitions from or to them are unreliable.", "The lowest plasmon is taken as the first energy at which ε₁ rises through zero with an ε₂ under 2, or under 5 if that zero is sharp. The strongest peak of energy loss can lie far higher. Over 8 eV ε₁ often grazes zero, so the plasmon can be many eV wide, and another zero could have counted. Its energy hasn't been tested against measurement."], "values": {"unscreened_plasma_energy_of_free_electrons_eV": 3.44, "least_unscreened_plasma_energy_over_polarisations_eV": 2.97, "polarisation_of_plasmon_and_onset": "along a", "lowest_plasmon_eV": 13.88, "interband_onset_eV": null, "reflectance_percent": {"450 nm": 45, "550 nm": 49, "633 nm": 55, "650 nm": 57}, "permittivity_at_633_nm": {"ε1": -4.6, "ε2": 13}, "interband_ε2": {"0.5 eV": 93, "0.75 eV": 63, "1 eV": 41, "1.25 eV": 29, "1.5 eV": 21, "2 eV": 13, "3 eV": 11, "5 eV": 8.1}, "plasmonic_quality_−ε1/ε2_at_633_nm": 0.35, "colour_CIELAB": {"L*": 76, "a*": 4, "b*": 5, "C*": 6}, "sunlight_absorbed_by_an_opaque_piece_percent": 39, "daylight_through_a_10_nm_film_percent": 35, "width_of_hyperbolic_range_eV": 0.0, "absorption_of_a_small_sphere_in_water_um2_per_um3": {"400 to 700 nm": 21, "700 to 1350 nm": 5.3}, "mean_interband_ε2_from_800_to_2500_nm": 46}, "structure": {"cell": {"a": 3.919, "b": 6.438, "c": 10.516}, "sites": [["La", "2a", 0, 0, 0], ["Ni", "2d", 0.5, 0, 0.5], ["Ni", "8l", 0, 0.1836, 0.3856], ["Sn", "4j", 0.5, 0, 0.2611]], "relaxed_in": "r²SCAN", "starting_structure": "a guess, made by putting other elements into a known structure and scaling its cell"}, "ground_state": {"method": "r²SCAN", "program": "dft", "energy_above_hull_meV_per_atom": 148, "magnetic_order": "none"}, "notes_on_the_results": {"notes": ["The free electrons' plasma energy is 3.44 eV (4.1 along a, 3.1 along b and 3.0 along c). The plasmon is given for light polarised along a, where the crystal conducts best. That polarisation's ε₁ first rises through zero at 2.43 eV, but with an ε₂ of 11 that is too damped to count as a plasmon. The lowest zero that is sharp, or has little loss, is the plasmon at 13.88 eV.", "For light polarised along a, the ε₂ of the transitions between bands is already over 1 at 0.3 eV, the lowest energy that is looked at, so no onset is given. A clear window, in which it stays under 1 just above the plasmon, is looked for only where the plasmon lies under 5 eV.", "At 633 nm, depending on the polarisation, it reflects 57% along a, 54% along b and 54% along c, a contrast of 2 points by the unrounded values.", "The absorption of a small sphere of it in water has no strong, clear peak between 0.5 and 5 eV, but rises to 64 μm² per μm³ by 5 eV. The sphere's plasmon needs ε₁ near −3.5 and a small ε₂.", "From 2.42 eV to 3.78 eV, ε₁ is negative for one polarisation and positive for another, and that is the widest of several such stretches. But to count as hyperbolic it has to be larger in size than ε₂ in both, and no such range is 0.05 eV wide. Within that stretch it comes nearest at 3.52 eV, where ε is −1.1 + 10i along a, −0.23 + 11i along b and 1.1 + 8.2i along c."]}, "run_times": {"this_property": ["r²SCAN single point with independent-particle optics (8 atoms, 480 k-points, 240-point k-mesh for the optics, 144 bands, k·p interpolation between the k-points): 1.8 min on 4 vCPUs (AMD EPYC)."]}}